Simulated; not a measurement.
{"formula": "Ca4PdO6", "space_group": "R-3c", "property": "lattice thermal conductivity", "of": {"temperature_K": 600}, "method": {"name": "the phonons' Boltzmann equation with three-phonon, four-phonon and isotope scattering, and wave-like tunnelling between branches, on forces from r²SCAN", "program": "The DFT code, phono3py 4.13 and FourPhonon 1.3, with our own scripts for the force constants", "known_error": "In our test of r²SCAN near 300 K on 7 crystals with such strongly damped phonons, it was typically a factor of 1.4 from the measured value, and mostly too low."}, "notes": ["The crystal is taken as perfectly ordered, and any mixing of its elements on one kind of site, as in a solid solution, would usually lower the conductivity, and greatly if their masses differ widely.", "The conductivity is a mean over directions, for the perfect lattice as it is at 0 K, whether or not that survives to this temperature.", "The force constants were fitted to the forces in 64 randomly displaced supercells, with Born charges found by perturbation theory with r²SCAN.", "The strongest bonds set the cubic forces' share, which says little of a loosely held atom.", "The carriers' medians are weighted by the heat that each mode carries, and that of the free path needn't be the product of the other two. These medians follow whichever modes still carry the heat, so more scattering can raise them.", "Branches are counted from the lowest at each wavevector.", "The phonons' mesh has 375 wavevectors, and a listed mode's share of the heat is that of all its equivalent wavevectors together. The modes nearest Γ also stand for the longer waves that the mesh misses, so their shares, and those of the lowest frequencies, depend on the mesh. The four-phonon rates are sampled at random, so the lifetime and share of a mode that is scattered mostly that way can be far off.", "Tunnelling between branches is in the conductivity, and is left out of the shares of the heat and of the medians.", "The grains' walls are taken to scatter every phonon. The values by axis within one grain have the bulk crystal's tunnelling.", "An element's sites are numbered in the order in which the structure lists them.", "Wavevectors q are in the reciprocal axes of the conventional cell.", "The remaining notes are on the crystal's structure and ground state.", "In our tests on compounds of Rh, Ir, Pd, Pt or Au with oxygen or a halogen, the gap in r²SCAN was typically 30 to 50% narrower than HSE06's, which may itself be too wide."], "caution": "Some of these results are doubtful; see the notes after them.", "structure": {"cell": {"a": 9.28, "c": 11.182}, "sites": [["Ca", "6a", 0, 0, 0.25], ["Ca", "18e", 0.3662, 0, 0.25], ["Pd", "6b", 0, 0, 0], ["O", "36f", 0.0331, 0.1917, 0.3957]], "relaxed_in": "r²SCAN", "starting_structure": "a calculated one from the Materials Project"}, "values": {"conductivity_W_per_m_K": 2.3, "conductivity_by_axis_W_per_m_K": {"a": 2.0, "b": 2.0, "c": 3.0}, "isotopically_pure_conductivity_W_per_m_K": 2.3, "conductivity_in_100_nm_grains_W_per_m_K": 2.1, "conductivity_by_axis_within_one_100_nm_grain_W_per_m_K": {"a": 1.8, "b": 1.8, "c": 2.7}, "frequency_below_which_heat_is_carried_in_100_nm_grains_cm-1": {"50%": 92, "90%": 317}, "percent_of_heat_by_the_lowest_three_branches_in_100_nm_grains": 62, "lattice_thermal_diffusivity_mm2_per_s": 0.75, "isochoric_heat_capacity_MJ_per_m3_K": 3.09, "heat_carriers": {"median_free_path_nm": 5.8, "median_speed_km_per_s": 3.4, "median_lifetime_ps": 1.5, "percent_of_heat_capacity_that_carries_half_the_heat": 0.97}, "frequency_below_which_heat_is_carried_cm-1": {"50%": 85, "90%": 299}, "percent_of_heat_by_frequency_cm-1": {"0 to 50": 22, "50 to 100": 37, "100 to 150": 17, "150 to 200": 6, "200 to 250": 3, "250 to 300": 4, "300 to 350": 3, "350 to 400": 1, "400 to 450": 1, "over 450": 5}, "percent_of_heat_by_branch": {"1": 20, "2": 22, "3": 25, "4": 4, "5": 3, "6": 2, "7 to 66": 24}, "modes_that_carry_the_most_heat": [{"branch": 3, "at": "q = (1/5, 0, 0)", "equivalent_wavevectors": 6, "frequency_cm-1": 53, "speed_km_per_s": 6.3, "lifetime_ps": 4.1, "percent_of_heat": 4.8}, {"branch": 3, "at": "q = (0, 0, 1/5)", "equivalent_wavevectors": 2, "frequency_cm-1": 45, "speed_km_per_s": 7.5, "lifetime_ps": 11, "percent_of_heat": 4.5}, {"branch": 1, "at": "q = (1/5, 0, 0)", "equivalent_wavevectors": 6, "frequency_cm-1": 27, "speed_km_per_s": 3.4, "lifetime_ps": 9.7, "percent_of_heat": 3.4}, {"branch": 3, "at": "q = (0, 1/5, 1/5)", "equivalent_wavevectors": 6, "frequency_cm-1": 67, "speed_km_per_s": 6.6, "lifetime_ps": 3.0, "percent_of_heat": 3.0}, {"branch": 2, "at": "q = (1/5, 0, 0)", "equivalent_wavevectors": 6, "frequency_cm-1": 33, "speed_km_per_s": 4.0, "lifetime_ps": 6.0, "percent_of_heat": 2.9}, {"branch": 3, "at": "q = (1/5, 0, 1/5)", "equivalent_wavevectors": 6, "frequency_cm-1": 72, "speed_km_per_s": 6.6, "lifetime_ps": 2.6, "percent_of_heat": 2.7}, {"branch": 2, "at": "q = (0, 1/5, 1/5)", "equivalent_wavevectors": 6, "frequency_cm-1": 40, "speed_km_per_s": 4.0, "lifetime_ps": 6.4, "percent_of_heat": 2.4}, {"branch": 2, "at": "q = (1/5, 0, 1/5)", "equivalent_wavevectors": 6, "frequency_cm-1": 39, "speed_km_per_s": 3.8, "lifetime_ps": 6.9, "percent_of_heat": 2.4}], "heat_capacity_weighted_anharmonic_linewidth_percent_of_frequency": 4.8, "cubic_forces_at_classical_thermal_displacements_percent_of_harmonic": 22, "four_phonon_percent_of_heat_carrying_phonons_scattering": 16, "tunnelling_percent_of_conductivity": 31}, "ground_state": {"method": "r²SCAN", "program": "dft", "energy_above_hull_meV_per_atom": 0, "magnetic_order": "none"}, "notes_on_the_results": {"notes": ["The conductivity would be 16% higher without four-phonon scattering, and unchanged in the relaxation-time approximation.", "Our own correction for the longest sound waves, which phono3py's mesh samples poorly, gives 9% of the conductivity.", "Tunnelling isn't calculated again for the mean values without four-phonon scattering, with one isotope of each element and in grains, but is held at 0.72 W/(m K).", "By the fitted force constants, the lowest optical mode at Γ is 114 cm⁻¹, moving the atoms mostly perpendicular to c, with 70% of its kinetic energy on Ca (44% on Ca1 and 26% on Ca2) and 30% on O; and the lowest mode of the waves that double the cell, at q = (1/2, 0, 1/2), is 78 cm⁻¹, moving the atoms mostly perpendicular to c, with 51% of its kinetic energy on Ca (32% on Ca2 and 18% on Ca1), 29% on O and 20% on Pd.", "At 600 K its phonons are strongly damped. Heat then also shifts their frequencies, which is left out, and can change the value by a third or more.", "A separate calculation of its harmonic spectrum, by frozen waves, found no imaginary mode at its own wavevectors."]}, "run_times": {"this_property": ["Drawing of randomly displaced supercells: 2 s on 4 vCPUs (AMD EPYC).", "r²SCAN single point, 62 runs: from 12 s (88 atoms, 4 k-points) to 41 s (110 atoms, 2×2×2 k-mesh) on 16 vCPUs (AMD EPYC), summing to 19 min.", "r²SCAN single point, 6 runs (66 atoms, 4 k-points): 20 to 23 s each on 4 vCPUs (AMD EPYC), summing to 2.2 min.", "r²SCAN DFPT permittivity and Born charges with their ground state (22 atoms, 54 k-points, further k-points of its own for the field's response): 17 s on 16 vCPUs (AMD EPYC).", "phono3py and FourPhonon, phonon Boltzmann transport with three-phonon scattering and randomly sampled four-phonon processes, after a fit of force constants to given forces (22 atoms, 375 three-phonon q-points): 6.0 min on 16 vCPUs (AMD EPYC).", "Together these used 7.0 vCPU-hours."]}}